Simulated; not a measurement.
{"material": "amorphous Al₀.₉Pr₀.₁O₁.₅ on GaN", "family": "amorphous insulators on GaN and silicon carbide", "design": {"channel": "GaN", "host": "Al", "guest": "Pr", "share": 0.1, "nitrogen": 0}, "what": "one cell of amorphous Al₀.₉Pr₀.₁O₁.₅", "formula": "Al43Pr5O72", "method": "Quenched from the melt with the learned potential PET-MAD, which also gave the vibrations, and relaxed with its cell in r²SCAN (our DFT code). The gap with vibrations is from one snapshot, so its difference from the gap at rest is noisy. A gap is at Γ. It passes over one filled level for every 20 anions, and up to as many empty ones that are spread over fewer than ten atoms. Our DFT code is version 0.2.0, and VASP is version 6.6.1, in our patched build r10. PET-MAD gives forces in two ways, as the gradient of its energy and by a quicker direct prediction, which needn't agree with it. This cell was quenched with the gradient, and the glasses in the method's own check against measurements with the direct forces. The optical permittivity is from r²SCAN in VASP.", "check_against_measurements": {"summary": "Barriers for holes were compared with 18 photoemission values from three groups, mostly of simple oxides on GaN. A change of insulator within one group's values was 0.63 eV off, against 1.03 eV for predicting no change, but among the metal oxides alone it was hardly better than predicting no change. Barriers for electrons failed the same check (1.6 eV off, no better than no change), and oxynitrides, the interface's own dipole and the other properties are unchecked.", "properties": {"barrier for holes": {"bar": "missed, with an error in a change of 0.63 eV, where 0.5 was allowed and predicting no change gives 1.03", "least_change_taken_as_resolved": "0.65 eV"}}, "failed": {"barrier for electrons": "an error in a change of 1.63 eV, against a bar of 0.50 and 1.60 for predicting no change"}}, "known_limit": "Against 12 measured cases on GaN and SiC, ten of this method's conduction edges were within about 0.8 eV, as often high as low. MgO's was about 3 eV too low, and that of an oxide of Al and Ti 1.5 eV too high. So a change in the barrier for electrons between insulators was no better than predicting none. Where our DFT code holds a lanthanide's 4f shell in the core, it uses pslibrary's PAW files with an added f projector. That projector was set by agreement with VASP, so a repeat in VASP isn't wholly independent.", "caveats": ["The learned potential treated Pr as La. DFT has Pr with its 4f shell in the core, so the edges leave out any 4f levels.", "By our own rule, a cell is partly crystallised if its cations' strongest Bragg peak is over half a perfect crystal's. Glassy ones have 0.15 to 0.4 of it, and some lie between.", "The hybrid's gaps of these glasses can miss those of real films by about 2 eV either way. Silica's is 9.9 eV against a measured 8.9 (Afanas'ev and Stesmans, 2000), and MgO's barriers on GaN are 2.3 eV for holes and 0.1 for electrons, against a measured 1.2 and 2.8 (Supardan and colleagues, 2019)."], "quench_ps": 14.1, "partly_crystallised": false, "density_g_cm3": 3.556, "optical_permittivity_zz": 2.905, "gap_ev": {"r2scan": 4.389, "hse06": 5.447, "dielectric_dependent_pbe0": 7.11, "dielectric_dependent_pbe0_with_vibrations": 6.897}, "cations": {"Al": {"anions_around": 4.535, "median_bond_angstrom": 1.805}, "Pr": {"anions_around": 7.4, "median_bond_angstrom": 2.482}}, "largest_force_left_ev_angstrom": 0.035, "structure_from_learned_potential": {"lattice_angstrom": [[11.24, 0.0, 0.0], [0.0, 11.24, 0.0], [0.0, 0.0, 11.24]], "sites_fractional": [["O", 0.6271, 0.8868, 0.1373], ["Al", 0.3416, 0.5731, 0.6589], ["Al", 0.9145, 0.9796, 0.7671], ["Al", 0.9737, 0.7665, 0.9585], ["Al", 0.6683, 0.8344, 0.467], ["O", 0.5257, 0.897, 0.4742], ["O", 0.779, 0.5082, 0.6212], ["O", 0.9957, 0.8363, 0.8112], ["O", 0.988, 0.4644, 0.7101], ["Al", 0.0759, 0.5148, 0.0993], ["O", 0.049, 0.7407, 0.6004], ["Al", 0.0734, 0.0418, 0.5126], ["O", 0.4209, 0.2113, 0.5858], ["O", 0.5533, 0.3108, 0.9303], ["Al", 0.8652, 0.209, 0.8425], ["Al", 0.1093, 0.8459, 0.6946], ["O", 0.6679, 0.5242, 0.9414], ["Al", 0.5397, 0.7557, 0.0921], ["O", 0.7791, 0.3617, 0.8211], ["Al", 0.2761, 0.5714, 0.9589], ["O", 0.6225, 0.3288, 0.6163], ["O", 0.1228, 0.4854, 0.9248], ["O", 0.9878, 0.3051, 0.8848], ["O", 0.0487, 0.6732, 0.0648], ["O", 0.996, 0.4994, 0.2379], ["O", 0.9453, 0.7461, 0.3189], ["Al", 0.6845, 0.4375, 0.7186], ["O", 0.8398, 0.9442, 0.2361], ["Al", 0.1383, 0.3131, 0.9466], ["O", 0.3536, 0.5917, 0.8113], ["O", 0.4333, 0.3416, 0.1718], ["O", 0.4446, 0.1116, 0.9816], ["Al", 0.9073, 0.4397, 0.5675], ["O", 0.2951, 0.875, 0.4584], ["O", 0.852, 0.1237, 0.7008], ["O", 0.2048, 0.2924, 0.7194], ["O", 0.1012, 0.3459, 0.098], ["O", 0.7039, 0.7687, 0.329], ["Al", 0.533, 0.9988, 0.0681], ["Al", 0.3115, 0.1552, 0.9133], ["O", 0.4841, 0.6893, 0.2265], ["O", 0.6792, 0.1392, 0.5128], ["Al", 0.5876, 0.1543, 0.9049], ["Al", 0.4802, 0.2221, 0.2572], ["Al", 0.5531, 0.6043, 0.563], ["Pr", 0.37, 0.8628, 0.8717], ["Al", 0.9692, 0.2664, 0.4113], ["Al", 0.7836, 0.6187, 0.004], ["Al", 0.6414, 0.6258, 0.2885], ["O", 0.435, 0.4738, 0.5819], ["O", 0.599, 0.111, 0.753], ["O", 0.2582, 0.7277, 0.9764], ["O", 0.2625, 0.8451, 0.6928], ["Al", 0.1203, 0.3977, 0.6524], ["O", 0.5822, 0.5562, 0.7309], ["O", 0.6149, 0.9902, 0.9311], ["Al", 0.2507, 0.2076, 0.3906], ["Al", 0.7623, 0.8154, 0.1757], ["O", 0.8312, 0.3354, 0.4682], ["O", 0.3621, 0.1314, 0.3134], ["O", 0.04, 0.3475, 0.5271], ["O", 0.4278, 0.5159, 0.9964], ["Al", 0.0503, 0.0418, 0.0017], ["Al", 0.0461, 0.2396, 0.1902], ["O", 0.1649, 0.1408, 0.9632], ["Al", 0.4375, 0.3473, 0.4982], ["Al", 0.1738, 0.8134, 0.3758], ["O", 0.9939, 0.1109, 0.1272], ["O", 0.562, 0.5592, 0.4087], ["O", 0.8932, 0.627, 0.8719], ["O", 0.7734, 0.9055, 0.7404], ["Pr", 0.3471, 0.5392, 0.284], ["O", 0.7285, 0.3434, 0.1239], ["Al", 0.7008, 0.3667, 0.9694], ["O", 0.7808, 0.5323, 0.2918], ["Al", 0.2816, 0.1733, 0.6581], ["Al", 0.8155, 0.0727, 0.5545], ["O", 0.5298, 0.7297, 0.9372], ["Pr", 0.4173, 0.917, 0.2967], ["Pr", 0.7834, 0.1279, 0.1506], ["O", 0.2226, 0.8254, 0.2288], ["O", 0.4205, 0.89, 0.0819], ["Al", 0.1037, 0.6204, 0.5222], ["O", 0.3096, 0.3504, 0.4104], ["Al", 0.9594, 0.471, 0.8715], ["Al", 0.6843, 0.2975, 0.4716], ["O", 0.185, 0.6577, 0.3985], ["Al", 0.4302, 0.3628, 0.0188], ["O", 0.5663, 0.1087, 0.1855], ["Al", 0.5206, 0.5831, 0.8801], ["O", 0.961, 0.5635, 0.4824], ["O", 0.669, 0.7175, 0.568], ["O", 0.0614, 0.9259, 0.4075], ["O", 0.6831, 0.6639, 0.1305], ["Al", 0.6286, 0.9509, 0.7782], ["O", 0.1083, 0.2188, 0.3303], ["O", 0.2326, 0.545, 0.1209], ["Al", 0.1664, 0.7766, 0.0929], ["O", 0.9068, 0.2839, 0.2587], ["O", 0.9409, 0.12, 0.4695], ["O", 0.5507, 0.2969, 0.3887], ["O", 0.0376, 0.9827, 0.6531], ["Al", 0.9212, 0.5973, 0.3325], ["O", 0.3186, 0.0837, 0.7767], ["O", 0.7415, 0.1907, 0.9494], ["Al", 0.5688, 0.1786, 0.623], ["O", 0.8352, 0.7767, 0.0328], ["O", 0.5026, 0.8902, 0.7098], ["Al", 0.9111, 0.8888, 0.3623], ["O", 0.9358, 0.0639, 0.8967], ["O", 0.2052, 0.1269, 0.5246], ["O", 0.1961, 0.5313, 0.6133], ["Al", 0.4014, 0.8469, 0.5829], ["O", 0.8074, 0.9226, 0.489], ["Pr", 0.846, 0.7018, 0.6745], ["Al", 0.8486, 0.4259, 0.1888], ["O", 0.889, 0.4874, 0.0377], ["O", 0.0785, 0.8901, 0.0198], ["O", 0.4176, 0.6902, 0.5848], ["O", 0.3028, 0.3104, 0.942]]}, "structure_after_r2scan": {"lattice_angstrom": [[11.123, 0.043, -0.045], [0.043, 11.239, -0.242], [-0.045, -0.242, 11.274]], "sites_fractional": [["O", 0.6268, 0.888, 0.142], ["Al", 0.3439, 0.5731, 0.6589], ["Al", 0.9144, 0.9764, 0.7656], ["Al", 0.972, 0.7682, 0.9608], ["Al", 0.6669, 0.8373, 0.4791], ["O", 0.5268, 0.9077, 0.496], ["O", 0.7735, 0.5054, 0.6145], ["O", 0.9959, 0.8342, 0.813], ["O", 0.9861, 0.4678, 0.7046], ["Al", 0.0706, 0.5187, 0.0965], ["O", 0.0472, 0.7383, 0.6019], ["Al", 0.0765, 0.0346, 0.5163], ["O", 0.4228, 0.2096, 0.5829], ["O", 0.5528, 0.309, 0.932], ["Al", 0.8698, 0.208, 0.8384], ["Al", 0.1099, 0.8432, 0.6985], ["O", 0.6641, 0.5242, 0.9461], ["Al", 0.5394, 0.7572, 0.0949], ["O", 0.788, 0.3728, 0.8217], ["Al", 0.2735, 0.5697, 0.9595], ["O", 0.626, 0.3211, 0.624], ["O", 0.1203, 0.485, 0.9242], ["O", 0.992, 0.3036, 0.8759], ["O", 0.0477, 0.6775, 0.0662], ["O", 0.9924, 0.5057, 0.2361], ["O", 0.9087, 0.7508, 0.2983], ["Al", 0.6864, 0.4397, 0.719], ["O", 0.8336, 0.9575, 0.2451], ["Al", 0.1386, 0.3154, 0.9444], ["O", 0.3529, 0.5863, 0.8119], ["O", 0.4307, 0.344, 0.1735], ["O", 0.4452, 0.1054, 0.9756], ["Al", 0.9058, 0.4414, 0.5589], ["O", 0.3012, 0.8721, 0.464], ["O", 0.8517, 0.1198, 0.6998], ["O", 0.2074, 0.2967, 0.7119], ["O", 0.0985, 0.3479, 0.0952], ["O", 0.6808, 0.7797, 0.3341], ["Al", 0.5361, 1.0, 0.0706], ["Al", 0.3135, 0.1546, 0.9078], ["O", 0.478, 0.6901, 0.2232], ["O", 0.6794, 0.1349, 0.5104], ["Al", 0.5893, 0.1529, 0.9052], ["Al", 0.4807, 0.2244, 0.2557], ["Al", 0.5551, 0.6036, 0.5615], ["Pr", 0.3691, 0.862, 0.8798], ["Al", 0.971, 0.2599, 0.4072], ["Al", 0.782, 0.6214, 0.0062], ["Al", 0.6338, 0.6309, 0.2886], ["O", 0.4411, 0.473, 0.5815], ["O", 0.5971, 0.1024, 0.7529], ["O", 0.2584, 0.7263, 0.9767], ["O", 0.2635, 0.8417, 0.6985], ["Al", 0.1213, 0.4008, 0.6477], ["O", 0.5849, 0.5598, 0.7346], ["O", 0.6292, 0.9955, 0.9391], ["Al", 0.2523, 0.2016, 0.388], ["Al", 0.7657, 0.8166, 0.1865], ["O", 0.8309, 0.3275, 0.4663], ["O", 0.3678, 0.1271, 0.3095], ["O", 0.0421, 0.3528, 0.5179], ["O", 0.4267, 0.5163, 0.9971], ["Al", 0.0545, 0.0414, 0.9977], ["Al", 0.0491, 0.2425, 0.1867], ["O", 0.1674, 0.1389, 0.9584], ["Al", 0.4362, 0.3433, 0.4989], ["Al", 0.1833, 0.812, 0.3778], ["O", 0.9974, 0.112, 0.123], ["O", 0.5522, 0.5647, 0.4036], ["O", 0.8885, 0.626, 0.8724], ["O", 0.7753, 0.8986, 0.7425], ["Pr", 0.3474, 0.536, 0.2843], ["O", 0.73, 0.3429, 0.1205], ["Al", 0.7027, 0.3685, 0.9681], ["O", 0.773, 0.5333, 0.2929], ["Al", 0.2836, 0.1735, 0.6539], ["Al", 0.8182, 0.0734, 0.5518], ["O", 0.5285, 0.7305, 0.9403], ["Pr", 0.4287, 0.9128, 0.3045], ["Pr", 0.7877, 0.13, 0.1376], ["O", 0.2282, 0.8274, 0.2324], ["O", 0.4192, 0.8964, 0.0872], ["Al", 0.103, 0.619, 0.5184], ["O", 0.3088, 0.3462, 0.4095], ["Al", 0.9503, 0.4665, 0.8655], ["Al", 0.6834, 0.2919, 0.4763], ["O", 0.1798, 0.6569, 0.3938], ["Al", 0.4303, 0.3652, 0.0207], ["O", 0.5736, 0.118, 0.1797], ["Al", 0.518, 0.5823, 0.8814], ["O", 0.9545, 0.569, 0.4784], ["O", 0.6715, 0.7162, 0.5693], ["O", 0.0609, 0.9142, 0.4108], ["O", 0.6842, 0.6673, 0.1348], ["Al", 0.6313, 0.9459, 0.7852], ["O", 0.1102, 0.2144, 0.3249], ["O", 0.2301, 0.548, 0.1203], ["Al", 0.1689, 0.778, 0.0952], ["O", 0.9086, 0.2864, 0.2562], ["O", 0.9461, 0.1161, 0.4697], ["O", 0.5514, 0.2965, 0.3901], ["O", 0.0405, 0.9801, 0.656], ["Al", 0.9119, 0.6027, 0.3305], ["O", 0.3202, 0.0845, 0.7687], ["O", 0.7454, 0.1985, 0.9393], ["Al", 0.5701, 0.1709, 0.6245], ["O", 0.8332, 0.7804, 0.0359], ["O", 0.5036, 0.8785, 0.7256], ["Al", 0.9078, 0.8944, 0.3631], ["O", 0.9369, 0.0642, 0.8952], ["O", 0.2063, 0.123, 0.5196], ["O", 0.1974, 0.5324, 0.6078], ["Al", 0.4032, 0.8467, 0.5935], ["O", 0.8103, 0.921, 0.4943], ["Pr", 0.849, 0.6973, 0.6781], ["Al", 0.8469, 0.4275, 0.1886], ["O", 0.8881, 0.4892, 0.037], ["O", 0.0818, 0.8911, 0.0211], ["O", 0.4179, 0.6891, 0.5877], ["O", 0.3032, 0.3098, 0.9415]]}, "run_times": ["r²SCAN and HSE06 on the channel's crystal in our DFT code (4 atoms): 11 s on 16 vCPUs (Intel Xeon).", "melt and quench of the insulator on the channel with PET-MAD, 10 runs (302 atoms): 837 to 2,326 s each on 16 vCPUs (AMD EPYC, Intel Xeon).", "r²SCAN relaxation of the stack in our DFT code, 10 runs (392 atoms): 402 to 1,560 s each on 16 vCPUs (AMD EPYC, Intel Xeon).", "melt, quench and vibrations of the glass with PET-MAD, on its energy's gradient, 6 runs (120 atoms): 4,096 to 5,014 s each on 4 vCPUs (AMD EPYC).", "r²SCAN relaxation of the glass in our DFT code, 6 runs (120 atoms): 87 to 189 s each on 16 vCPUs (AMD EPYC, Intel Xeon).", "levels of the glass in our DFT code, once with HSE06 and twice with dielectric-dependent PBE0, 6 runs (120 atoms): 158 to 333 s each on 16 vCPUs (AMD EPYC, Intel Xeon)."]}